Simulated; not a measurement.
{"formula": "KPbPdF6", "space_group": "Imma", "property": "relaxed structure and formation energy", "method": {"name": "r²SCAN", "program": "dft", "known_error": "On oxides and halides in our tests, it missed measured formation enthalpies by 0.07 eV per atom and volumes by 1% on average. Its competing phases and elements may have used any of our builds. Put on one zero, their energies agreed within 0.13 meV per atom in nine of ten, but about one magnetic run in fifty ended in another state."}, "notes": ["A learned potential took the relaxation's first steps, and DFT finished it. No distortion of lower symmetry was looked for, except any that an order of spins or orbitals brings, so the crystal may be unstable against one.", "The values with spin–orbit coupling rest on a further run, with no atom moved and the spins started along c. All the others leave it out. In our tests on four compounds of Pb, formation energies lay 0.12 eV per atom below measured enthalpies on average without the coupling, and 0.03 below with it.", "The hull is built from a list of measured and predicted phases of these elements, in the same method. Most of those were relaxed by a learned potential and then loosely by DFT, which in a few left the potential's cell as it was.", "In our tests the cohesive energies of 22 transition metals missed by 0.4 eV per atom on average, and a compound carries its elements' errors in proportion.", "Without spin–orbit coupling, which lowers free atoms of Tl, Pb, Bi and Po, the cohesive energy is too high.", "A label such as F1 counts that element's sites, in the structure's order.", "The formation energy is relative to bcc K, fcc Pb, fcc Pd (ferromagnetic in r²SCAN, unlike the real metal; the moments lower that metal by about 10 meV per Pd atom) and F₂ molecules.", "Our list of phases has no other structure of this formula, so none was compared.", "Its gap is called direct or indirect in the zone of the magnetic cell, which is twice as large as the crystal's primitive cell and folds its bands.", "r²SCAN can choose the wrong magnetic order, or give one to a crystal that really has none."], "caution": "Some of these results are doubtful; see the notes after them.", "values": {"formation_energy_eV_per_atom": -2.211, "energy_above_hull_meV_per_atom": 49, "cohesive_energy_eV_per_atom": 3.66, "band_gap_eV": 1.37, "gap_is_direct": true, "least_direct_gap_eV": 1.37, "density_g_per_cm3": 4.98, "volume_Å3_per_atom": 17.28, "magnetic_order": "antiferromagnetic", "kind_of_order_is_decided_in_this_method": true, "net_moment_μB_per_formula_unit": 0.0, "formation_energy_with_spin_orbit_eV_per_atom": -2.171, "band_gap_with_spin_orbit_eV": 1.35, "dimensions_of_bonding": 3, "is_polar": false, "nearest_neighbours_Å": {"Pd–F": 1.96, "Pb–F": 2.41, "K–F": 2.73}, "neighbours": {"K": "9 F (1 at 2.73, 4 at 2.97 and 4 at 3.02 Å)", "Pb": "8 F (2 at 2.41, 2 at 2.60 and 4 at 2.66 Å) [distorted PbF₈ hexagonal bipyramid]", "Pd": "6 F (4 at 1.96 and 2 at 2.14 Å) [PdF₆ octahedron, angles 84 to 96°]", "F1": "2 Pd at 2.14 Å (136° apart) and 2 Pb at 2.60 Å", "F2": "2 Pb at 2.41 Å (107° apart) and 1 K at 2.73 Å", "F3": "1 Pd at 1.96 Å, 1 Pb at 2.66 Å and 2 K at 2.97 and 3.02 Å"}, "shortest_distances_of_other_pairs_Å": {"Pb–Pd": 3.75, "Pb–Pb": 3.88, "K–Pd": 3.94, "Pd–Pd": 3.97}, "lowest_mixture_of_other_formulas": [{"formula": "K2PdF6", "space_group": "P-3m1", "share_of_atoms": 0.5, "formation_energy_eV_per_atom": -2.335, "structure_is_from": "the Materials Project"}, {"formula": "Pb2PdF6", "space_group": "Cmce", "share_of_atoms": 0.5, "formation_energy_eV_per_atom": -2.185, "structure_is_from": "the Materials Project"}], "energy_above_that_mixture_meV_per_atom": 49}, "structure": {"cell": {"a": 7.769, "b": 7.943, "c": 10.079}, "sites": [["K", "4e", 0, 0.25, 0.6623], ["Pb", "4c", 0.25, 0.25, 0.25], ["Pd", "4a", 0, 0, 0], ["F", "4e", 0, 0.25, 0.0787], ["F", "4e", 0, 0.25, 0.3916], ["F", "16j", 0.1762, 0.0418, 0.8653]], "relaxed_in": "r²SCAN", "before_relaxation": {"source": "a calculated one from the Alexandria database", "space_group": "Imma", "cell": {"a": 7.855, "b": 8.153, "c": 10.213}, "sites": [["K", "4e", 0, 0.25, 0.6587], ["Pb", "4c", 0.25, 0.25, 0.25], ["Pd", "4a", 0, 0, 0], ["F", "4e", 0, 0.25, 0.0671], ["F", "4e", 0, 0.25, 0.3895], ["F", "16j", 0.1773, 0.0361, 0.8642]]}}, "notes_on_the_results": {"notes": ["Through its 8 F, Pb shares edges with 2 Pb and 4 Pd. Through its 6 F, Pd shares edges with 4 Pb, and corners with 2 Pd (Pd–F–Pd 136°). That count leaves out K.", "Without a U, the gap in r²SCAN of a compound with moments on an open d shell can be several times too narrow."]}, "run_times": {"relaxation_and_ground_state": ["The learned potential PET-MAD, first guess at the structure, which DFT may not use (18 atoms): 16 s on 4 vCPUs (AMD EPYC).", "r²SCAN single point, 4 runs (18 atoms): from 15 s to 22 s (both of those: 3×3×3 k-mesh, spin-polarised) on 4 vCPUs (Intel Xeon), summing to 69 s.", "r²SCAN single point, 19 runs (spin-polarised): from 10 s (18 atoms, 5×5×5 k-mesh) to 48 s (36 atoms, 64 k-points, light settings) on 16 vCPUs (Intel Xeon), summing to 7.5 min.", "r²SCAN relaxation, 8 runs (spin-polarised): from 16 s (18 atoms, 4×4×4 k-mesh, 6 steps) to 72 s (36 atoms, 32 k-points, 7 steps) on 16 vCPUs (Intel Xeon), summing to 4.5 min.", "r²SCAN single point with band energies, 3 runs (36 atoms, spin-polarised): from 24 s (18 k-points, bands at 12 k-points) to 86 s (72 k-points, bands at 44 k-points) on 16 vCPUs (Intel Xeon), summing to 2.3 min.", "r²SCAN+SOC single point with band energies (36 atoms, 18 k-points, bands at 12 k-points): 63 s on 16 vCPUs (Intel Xeon).", "Together these used 4.2 vCPU-hours."]}}